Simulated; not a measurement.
{"formula": "Mg6Ga5Sn", "space_group": "Cmmm", "property": "plasma frequency and Fermi velocity", "method": {"name": "r²SCAN", "program": "The DFT code and BoltzTraP2 26.3.1", "known_error": "In our tests on 28 metals, its plasma frequencies missed the measured ones by 13% in the median and were mostly too high, most of all in the magnets Fe and FeSn, at 1.7 and 2.6 times the measured."}, "notes": ["BoltzTraP2 interpolated the bands from 14015 irreducible k-points. The sums over the Fermi surface are at 300 K, without spin–orbit coupling. The plasma frequency is Drude's, unscreened. All electrons are taken to have one mean free path λ, which isn't calculated. Correlations that make electrons heavier are left out."], "structure": {"cell": {"a": 4.345, "b": 13.055, "c": 8.168}, "sites": [["Mg", "4k", 0, 0, 0.238], ["Mg", "8n", 0, 0.3313, 0.2401], ["Ga", "2b", 0.5, 0, 0], ["Ga", "4i", 0, 0.1655, 0], ["Ga", "4j", 0, 0.174, 0.5], ["Sn", "2c", 0.5, 0, 0.5]], "relaxed_in": "r²SCAN", "starting_structure": "a calculated one from the Alexandria database"}, "values": {"plasma_frequency_eV": 8.99, "rms_fermi_velocity_1e5_m_per_s": 13.1, "resistivity_times_mean_free_path_1e-16_ohm_m2": 8.42, "lowest_plasma_frequency_eV": 8.52, "highest_plasma_frequency_eV": 9.28, "resistivity_times_mean_free_path_along_best_axis_1e-16_ohm_m2": 8.11, "resistivity_times_mean_free_path_along_worst_axis_1e-16_ohm_m2": 9.08}, "ground_state": {"method": "r²SCAN", "program": "dft", "energy_above_hull_meV_per_atom": 74, "magnetic_order": "none"}, "notes_on_the_results": {"notes": ["The plasma frequency is 9.28 eV along b, 9.14 along a and 8.52 along c, with a root mean square of 8.99. On their own k-mesh, these sums have 0.35 states per eV and atom at the Fermi level.", "The resistivity times λ is 8.11 × 10⁻¹⁶ Ω m² along b, 8.14 along a and 9.08 along c, with a harmonic mean of 8.42.", "The remaining notes are on the crystal's structure and ground state.", "The crystal's relaxation began in space group C2/m with 12 atoms in the primitive cell, and ended within 0.03 Å of the higher symmetry of space group Cmmm."]}, "run_times": {"this_property": ["r²SCAN single point with band energies, 19 runs (12 atoms, 216 k-points): from 12 s (bands at 97 k-points) to 65 s (bands at 2,003 k-points) on 16 vCPUs, summing to 13 min.", "BoltzTraP2, band interpolation and Boltzmann transport, 4 runs (12 atoms, 8 bands): from 15 s (97 irreducible k-points) to 25 s (1,821 irreducible k-points) on 4 vCPUs (Intel Xeon), summing to 72 s.", "BoltzTraP2, band interpolation and Boltzmann transport, 2 runs (12 atoms, 8 bands): 82 s (5,049 irreducible k-points) and 11 min (14,015 irreducible k-points) on 32 vCPUs.", "Together these used 10 vCPU-hours."]}}